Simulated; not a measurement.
{"formula": "Sc3P2", "space_group": "Pnma", "property": "orbital make-up of the electronic states", "method": {"name": "r²SCAN, with Löwdin's projections of the states", "program": "our DFT code", "known_error": "In our tests on 61 crystals, our DFT code and VASP agreed within 0.05 eV on a centre and 1 point on a share nine times in ten, but another choice of orbitals often changes a share by 10 to 60% of itself, and typically moves a centre by 0.1 eV, or by 0.3 for an early metal's d and 0.7 for a metal's p."}, "notes": ["Our DFT code projects the states on free atoms' orbitals, made orthogonal by Löwdin's method, and our own script averages over energy, so counts and shares are approximate.", "A shell's centre is the mean energy of the middle 80% of its filled states, over all its element's atoms, and its marks are the means around their 10% and 90% points. Its count includes its share of the bonds, so a formally empty shell has one too.", "Energies are from the Fermi level, and states are counted down to −17 eV. A shell may have gaps between its marks, so its centre is a mean and needn't be a level. Weight in a distant band can pull a mark far out, and the centre too.", "Densities of states are of both spins, and are converged to about 5%, except beside narrow peaks and in dips. Those at the Fermi level are averaged over about 0.1 eV, so beside a steep edge they take in its tail.", "The rest of the states lies in shells that aren't named, such as most elements' outer s, or in no orbital, as between the atoms. Most metals' empty p shells aren't projected on, so their neighbours' counts and shares take in part of that weight.", "The d shell of Sc is wide enough to take in part of the neighbours' states, so its weight in the filled states and at the Fermi level can be too high."], "values": {"filled_shells": {"Sc 3d": {"electrons_per_atom": 1.9, "centre_eV": -2.2, "lower_mark_eV": null, "upper_mark_eV": -0.2}, "P 3p": {"electrons_per_atom": 4.1, "centre_eV": -3.54, "lower_mark_eV": -4.9, "upper_mark_eV": -2.5}}, "states_at_the_fermi_level_per_eV_per_atom": 0.51, "mean_states_per_eV_per_atom_in_ranges_from_the_fermi_level": {"−1.5 to 0 eV": 0.4, "−0.3 to 0 eV": 0.62, "0 to 0.3 eV": 0.61, "0 to 1.5 eV": 0.76}, "shares_at_the_fermi_level_percent": {"Sc 3d": 87, "P 3p": 4, "the rest": 9}, "states_at_the_fermi_level_per_eV_per_atom_of_its_element": {"Sc 3d": 0.74, "P 3p": 0.052}}, "structure": {"cell": {"a": 6.948, "b": 3.773, "c": 14.422}, "sites": [["Sc", "4c", 0.0082, 0.25, 0.1033], ["Sc", "4c", 0.1625, 0.25, 0.723], ["Sc", "4c", 0.3645, 0.25, 0.9316], ["P", "4c", 0.1273, 0.25, 0.2941], ["P", "4c", 0.2557, 0.25, 0.5421]], "relaxed_in": "r²SCAN", "starting_structure": "a calculated one from the Materials Project"}, "ground_state": {"method": "r²SCAN", "program": "our DFT code", "energy_above_hull_meV_per_atom": 0, "magnetic_order": "none"}, "notes_on_the_results": {"notes": ["Part of Sc 3d lies far down, among the s bands, which pull its lower mark down to −6.8 eV, so that isn't given as a value.", "Within 1.5 eV of the Fermi level the density of states, per eV and atom and averaged over about 0.1 eV, is highest (1.02) at +0.45 eV. It stays above half of that from −0.72 to +0.72 eV. Unaveraged, it is under 0.002, as in a gap or a very light band, from about −1.73 to −1.23 eV."]}, "run_times": {"this_property": ["Our DFT code, r²SCAN single point with density of states (20 atoms, 150 k-points, 850-point k-mesh for the density of states): 50 s on 16 vCPUs (AMD EPYC)."]}}